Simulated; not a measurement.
{"formula": "V5AlC2", "space_group": "Immm", "property": "electric field gradients and quadrupole couplings", "method": {"name": "r²SCAN", "program": "dft", "known_error": "In our tests on 74 crystals, 83 quadrupole couplings of various elements lay typically 10% from the measured ones, and within 25% four times in five, though small ones can be far off."}, "notes": ["The gradients are for atoms at rest. Vzz is the tensor's principal value of largest size. A coupling is the size of eQVzz/h, for the isotope's tabulated quadrupole moment Q (Stone, IAEA, INDC(NDS)-0833, 2021). A site's number counts its element's sites in the structure's order."], "caution": "Some of these results are doubtful; see the notes after them.", "structure": {"cell": {"a": 3.055, "b": 5.414, "c": 11.054}, "sites": [["V", "2a", 0, 0, 0], ["V", "8l", 0, 0.2547, 0.3463], ["Al", "2d", 0.5, 0, 0.5], ["C", "4i", 0, 0, 0.1971]], "relaxed_in": "r²SCAN", "starting_structure": "a calculated one from the Alexandria database"}, "values": {"sites": {"V1": {"Vzz_1e21_V_per_m2": 2.99, "asymmetry": 0.09, "isotope": "51V", "quadrupole_coupling_size_MHz": 3.76, "highest_NQR_line_MHz": 0.804}, "V2": {"Vzz_1e21_V_per_m2": -4.92, "asymmetry": 0.04, "isotope": "51V", "quadrupole_coupling_size_MHz": 6.19, "highest_NQR_line_MHz": 1.33}, "Al": {"Vzz_1e21_V_per_m2": 2.32, "asymmetry": 0.07, "Vzz_axis": "along a", "isotope": "27Al", "quadrupole_coupling_size_MHz": 8.22, "highest_NQR_line_MHz": 2.46}, "C": {"Vzz_1e21_V_per_m2": -0.1, "asymmetry": 0.72}}}, "ground_state": {"method": "r²SCAN", "program": "dft", "energy_above_hull_meV_per_atom": 90, "magnetic_order": "none"}, "notes_on_the_results": {"notes": ["By Löwdin's projections, Al's p orbital along the axis of Vzz holds 0.79 electrons, and the two across it 0.95 each on average. These counts move charge from anions to cations, so they compare only between sites with like neighbours, and to about 0.03 electron. In our tests an imbalance of under 0.2 electron followed the gradient poorly.", "At V1, V2 and C, a coarser mesh of k-points may change the gradient by up to a quarter, or by 0.04 × 10²¹ V/m² where it is small."]}, "run_times": {"this_property": ["r²SCAN single point with electric field gradients, 2 runs (8 atoms): 9 s (2,160 k-points) and 20 s (5,184 k-points) on 16 vCPUs (AMD EPYC).", "r²SCAN single point (8 atoms, 1,024 k-points): 25 s on 4 vCPUs (AMD EPYC).", "Together these used 9.4 vCPU-minutes."]}}